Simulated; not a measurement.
{"formula": "MgRhPt2B", "space_group": "P4/mmm", "property": "relaxed structure and formation energy", "method": {"name": "r²SCAN", "program": "our DFT code", "known_error": "On alloys and other crystals with few anions or none in our tests, it missed measured formation enthalpies by 0.05 eV per atom and volumes by 1.5% on average. Its competing phases and elements may have used any of our builds. Put on one zero, their energies agreed within 0.13 meV per atom in nine of ten, but about one magnetic run in fifty ended in another state."}, "notes": ["A learned potential took the relaxation's first steps, and DFT finished it. No distortion of lower symmetry was looked for, except any that an order of spins or orbitals brings, so the crystal may be unstable against one.", "The values with spin–orbit coupling rest on a further run, with no atom moved. All the others leave it out. In our tests on six compounds, our DFT code and VASP differed by 0.01 eV per atom on average in the coupling's effect on the formation energy.", "The hull is built from a list of measured and predicted phases of these elements, in the same method. Most of those were relaxed by a learned potential and then loosely by DFT, which in a few left the potential's cell as it was.", "In our tests the cohesive energies of 22 transition metals missed by 0.4 eV per atom on average, and a compound carries its elements' errors in proportion.", "The states at the Fermi level are averaged over about 0.1 eV.", "The formation energy is relative to hcp Mg, fcc Rh, fcc Pt and α-rhombohedral B.", "Our list of phases has no other structure of this formula, so none was compared."], "values": {"formation_energy_eV_per_atom": -0.564, "energy_above_hull_meV_per_atom": 74, "cohesive_energy_eV_per_atom": 5.51, "band_gap_eV": 0.0, "states_at_fermi_level_per_eV_per_atom": 0.06, "unenhanced_sommerfeld_coefficient_mJ_per_K2_per_mol_of_atoms": 0.15, "density_g_per_cm3": 12.43, "volume_Å3_per_atom": 14.11, "magnetic_order": "none", "formation_energy_with_spin_orbit_eV_per_atom": -0.539, "band_gap_with_spin_orbit_eV": 0.0, "states_at_fermi_level_with_spin_orbit_per_eV_per_atom": 0.06, "dimensions_of_bonding": 3, "is_polar": false, "nearest_neighbours_Å": {"Rh–B": 2.05, "Pt–B": 2.08, "Mg–Pt": 2.92}, "neighbours": {"Mg": "8 Pt at 2.92 Å and 4 Rh at 2.94 Å [cuboctahedron]", "Rh": "2 B at 2.05 Å (180° apart), 8 Pt at 2.92 Å and 4 Mg at 2.94 Å", "Pt": "2 B at 2.08 Å (180° apart), 4 Mg at 2.92 Å, 4 Rh at 2.92 Å and 4 Pt at 2.94 Å", "B": "2 Rh at 2.05 Å and 4 Pt at 2.08 Å [BRh₂Pt₄ octahedron]"}, "lowest_mixture_of_other_formulas": [{"formula": "Mg2Pt6B", "space_group": "Fm-3m", "share_of_atoms": 0.45, "formation_energy_eV_per_atom": -0.702, "structure_is_from": "Alexandria"}, {"formula": "Rh4B3", "space_group": "R-3m", "share_of_atoms": 0.35, "formation_energy_eV_per_atom": -0.401, "structure_is_from": "OQMD"}, {"formula": "MgPt", "space_group": "P4/mmm", "share_of_atoms": 0.2, "formation_energy_eV_per_atom": -0.912, "structure_is_by_analogy": true}], "energy_above_that_mixture_meV_per_atom": 74}, "structure": {"cell": {"a": 4.152, "c": 4.094}, "sites": [["Mg", "1a", 0, 0, 0], ["Rh", "1c", 0.5, 0.5, 0], ["Pt", "2e", 0, 0.5, 0.5], ["B", "1d", 0.5, 0.5, 0.5]], "relaxed_in": "r²SCAN", "before_relaxation": {"source": "a calculated one from the Alexandria database", "space_group": "P4/mmm", "cell": {"a": 4.185, "c": 4.135}, "sites": [["Mg", "1a", 0, 0, 0], ["Rh", "1c", 0.5, 0.5, 0], ["Pt", "2e", 0, 0.5, 0.5], ["B", "1d", 0.5, 0.5, 0.5]]}}, "notes_on_the_results": {"notes": ["No lower state came from starting with parallel spins.", "It has no gap, as the valence and conduction bands overlap, by at least 0.57 eV.", "With spin–orbit coupling it has no gap, as the valence and conduction bands overlap by at least 0.30 eV. Without it there is none, as they overlap by at least 0.57 eV. The two overlaps come from different k-points, so a change in them needn't all be the coupling's."]}, "run_times": {"relaxation_and_ground_state": ["The learned potential PET-MAD, first guess at the structure, which DFT may not use (5 atoms): 12 s on 4 vCPUs (AMD EPYC).", "Our DFT code, r²SCAN single point, 5 runs (5 atoms): from 7 s (432 k-points, light settings) to 10 s (432 k-points, spin-polarised, light settings) on 4 vCPUs, summing to 46 s.", "Our DFT code, r²SCAN relaxation (5 atoms, 588 k-points, 5 steps): 9 s on 4 vCPUs (AMD EPYC).", "Our DFT code, r²SCAN single point with band energies, 2 runs (5 atoms, 588 k-points): 8 s (bands at 13 k-points) and 16 s (bands at 270 k-points) on 4 vCPUs.", "Our DFT code, r²SCAN single point with band energies (5 atoms, 588 k-points, bands at 906 k-points): 6 s on 16 vCPUs (AMD EPYC).", "Our DFT code, r²SCAN single point with density of states (5 atoms, 250 k-points, 2,000-point k-mesh for the density of states): 14 s on 4 vCPUs (AMD EPYC).", "Our DFT code, r²SCAN+SOC single point with density of states (5 atoms, 250 k-points, 2,000-point k-mesh for the density of states): 8 s on 16 vCPUs (AMD EPYC).", "Our DFT code, r²SCAN+SOC single point with band energies (5 atoms, 250 k-points, bands at 12 k-points): 15 s on 4 vCPUs (AMD EPYC).", "Together these used 12 vCPU-minutes."]}}